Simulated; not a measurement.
{"formula": "NbCu2Zn", "space_group": "P4/mmm", "property": "electric field gradients and quadrupole couplings", "method": {"name": "r²SCAN", "program": "dft", "known_error": "In our tests on 74 crystals, 83 quadrupole couplings of various elements lay typically 10% from the measured ones, and within 25% four times in five, though small ones can be far off."}, "notes": ["The gradients are for atoms at rest. Vzz is the tensor's principal value of largest size. A coupling is the size of eQVzz/h, for the isotope's tabulated quadrupole moment Q (Stone, IAEA, INDC(NDS)-0833, 2021)."], "caution": "Some of these results are doubtful; see the notes after them.", "values": {"sites": {"Nb": {"Vzz_1e21_V_per_m2": -2.56, "asymmetry": 0.0, "isotope": "93Nb", "quadrupole_coupling_size_MHz": 19.8, "highest_NQR_line_MHz": 3.3}, "Cu": {"Vzz_1e21_V_per_m2": -0.17, "asymmetry": 0.0, "Vzz_axis": "along c", "isotope": "63Cu", "quadrupole_coupling_size_MHz": 0.913, "highest_NQR_line_MHz": 0.457}, "Zn": {"Vzz_1e21_V_per_m2": -0.41, "asymmetry": 0.0, "isotope": "67Zn", "quadrupole_coupling_size_MHz": 1.21, "highest_NQR_line_MHz": 0.363}}}, "structure": {"cell": {"a": 2.737, "c": 7.27}, "sites": [["Nb", "1a", 0, 0, 0], ["Cu", "2h", 0.5, 0.5, 0.2731], ["Zn", "1b", 0, 0, 0.5]], "relaxed_in": "r²SCAN", "starting_structure": "a calculated one from the Alexandria database"}, "ground_state": {"method": "r²SCAN", "program": "dft", "energy_above_hull_meV_per_atom": 69, "magnetic_order": "none"}, "notes_on_the_results": {"notes": ["At Cu, a coarser mesh of k-points changes the gradient by 10%.", "By Löwdin's projections, Cu's d orbitals hold 9.73 electrons, and dxy + dx²−y² − (dxz + dyz)/2 − dz² is +0.01, with z along the axis of Vzz. These counts move charge from anions to cations, so they compare only between sites with like neighbours, and to about 0.03 electron. A positive imbalance makes Vzz more positive, but uneven p orbitals, which aren't counted, often outweigh it.", "At Nb and Zn, a coarser mesh of k-points may change the gradient by up to a quarter, or by 0.04 × 10²¹ V/m² where it is small."]}, "run_times": {"this_property": ["r²SCAN single point with electric field gradients (4 atoms, 18,502 k-points): 15 s on 16 vCPUs (AMD EPYC).", "r²SCAN single point with electric field gradients (4 atoms, 7,056 k-points): 26 s on 4 vCPUs (AMD EPYC).", "r²SCAN single point (4 atoms, 3,888 k-points): 29 s on 4 vCPUs (AMD EPYC).", "Together these used 7.7 vCPU-minutes."]}}